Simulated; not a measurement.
{"fragment": "N2", "formula": "N2", "face": "D0₂₃-ZrAl₃(110)", "about": "Part of a network of reactions for the thermal atomic layer deposition of ZrAl3 on itself. The slab was cut from the crystal at rev-vdW-DF2's lattice (a = 4.007, c = 17.296 Å), and is 8.6 Å thick, with its lowest 57% of atoms held and Al outermost. In rev-vdW-DF2 it had the lowest surface energy of 26 endings of 5 low-index faces that aren't polar, each in its smallest cell, at chemical potentials midway between those of the film's equilibria with its two neighbouring solids. In rev-vdW-DF2's tests of this slab with Cl, CO and an adatom, a finer k-mesh than the energies' moved an energy of adsorption by up to 0.03 eV (1.9%), a wider cell (where the site was the same) by 0.01 eV (0.7%), and more held layers by 0.05 eV (3.6%), where the percentages are of those energies' mean size. The film is taken to be this form of the crystal, though it may grow in another, or be amorphous.", "method": "Plane-wave PAW DFT. rev-vdW-DF2 made the structures and vibrations, from starts that learned potentials proposed, and r²SCAN+rVV10, optB88-vdW and RPBE are single points on those structures. optB88-vdW is close kin to rev-vdW-DF2, so their agreement shows little, and RPBE has no dispersion, so it binds large fragments too weakly. A star marks what is adsorbed. Each fragment is alone in its cell on a clean face, where a film that grows is crowded and rough. Energies are electronic, with no zero-point energy unless they say so. The slab is Al66Zr18, with its lowest 48 atoms held, in a cell of 1.47 nm² by 25 Å, with a dipole correction. Its k-mesh is 2×2 shifted for structures and 3×3 shifted for energies, which are extrapolated from a Gaussian smearing of 0.2 eV. Each energy had a search for lower electronic states. rev-vdW-DF2's also tested for a magnet, and the other methods have spin only where it found one. Free molecules and solids were relaxed in rev-vdW-DF2 too, in cells and meshes of their own, and each method has one cutoff for them and the slab. Atoms count as bonded within 1.22 times the sum of their covalent radii plus 0.1 Å, and hollows of different stacking aren't told apart. Wavenumbers are with the slab held still, so by the reduced mass the stretch of a bond to one of its atoms is too low, by up to about half where that atom is much the lighter.", "search": "The learned potential PET-MAD relaxed 40 starts, which were made by docking it at random sites. It then tried 16 changes to the lowest. Another learned potential relaxed 48 more starts. DFT relaxed 4 of the proposed structures.", "known_errors": ["Against 9 binding energies of H, O and small molecules on Ru, Rh and Ir, derived from measurements, the mean absolute error was 0.33 eV (29% of the mean size) in rev-vdW-DF2, 0.49 (43%) in r²SCAN+rVV10, 0.33 (29%) in optB88-vdW and 0.29 (25%) in RPBE. In rev-vdW-DF2, all of them were too strong. RPBE's error is mostly that of NH₃ and two alkanes, which it binds too weakly or not at all. In rev-vdW-DF2, 7 differences between them of over 0.2 eV (0.61 on average) were 25% off, and 100% had the right sign. So rev-vdW-DF2 missed our pass mark (0.2 eV and 25%, with differences under 50% off and 85% right in sign). Trends between faces are barely tested. No measured case had a halogen, a precursor or a large ligand, or was on Mo or a compound.", "A random 75 early fragments were searched again, about three times as hard and from another seed. In rev-vdW-DF2 that found a state over 0.1 eV lower (3% of a mean formation energy) in 6 of them, by at most 0.8 eV. The larger ones among them had had about 50 to 65 starts on PET-MAD, where later ones have 112."], "adsorption_energy_eV": {"reaction": "N2(g) → N2*", "rev-vdW-DF2": -0.76, "r²SCAN+rVV10": -0.64, "optB88-vdW": -0.8, "RPBE": 0.07, "range": "0.87 eV, 153% of their mean size (0.16 eV without RPBE)", "signs": "differ, but only by RPBE's"}, "formation_energy_eV": {"reaction": "2 NH3(g) → N2* + 3 H2(g)", "rev-vdW-DF2": 0.93, "r²SCAN+rVV10": 1.35, "optB88-vdW": 0.75, "RPBE": 1.68, "range": "0.93 eV, 79% of their mean size (0.60 eV without RPBE)", "signs": "agree"}, "desorption": {"about": "Whole, by detailed balance with an ideal gas, assuming that every collision sticks with no barrier, on 15 sites a nm². It may react sooner. The adsorbate's atoms vibrate harmonically on a rigid slab, with imaginary modes and those under 50 cm⁻¹ raised to that, which understates the entropy of what is loosely bound.", "°C": [200, 300, 400], "rev-vdW-DF2_zero_point_change_on_adsorbing_eV": 0.04, "free_energy_of_adsorption_at_10_Pa_eV": {"rev-vdW-DF2": [0.45, 0.7, 0.95], "r²SCAN+rVV10": [0.57, 0.82, 1.07], "optB88-vdW": [0.41, 0.66, 0.91]}, "log10_rate_constant_per_s": {"rev-vdW-DF2": [8.9, 10.3, 11.2], "r²SCAN+rVV10": [10.3, 11.4, 12.1], "optB88-vdW": [8.5, 10.0, 10.9], "range": [1.8, 1.4, 1.2]}, "unbound_at_this_structure_or_too_weakly_bound_for_a_rate_in": ["RPBE"]}, "in_rev-vdW-DF2": {"bonded": "N to 2 Al and 1 Zr (×2)", "bonds_to_the_slab_Å": {"N1–Al(s)": [1.97, 1.97], "N1–Zr(s)": [2.29], "N2–Al(s)": [2.01, 2.01], "N2–Zr(s)": [2.25]}, "own_bonds_Å": {"N1–N2": 1.44}, "bader_charge_e": -2.75, "bader_charges_e": {"N1": -1.4, "N2": -1.35}, "work_function_eV": {"clean": 4.21, "with_it": 4.32}, "d_band_centre_of_the_bonded_atoms_when_clean_eV": 1.24, "largest_move_of_a_slab_atom_Å": 0.29, "wavenumbers_cm-1": "379 382 390 463 574 754", "poses_and_their_eV_above_it_on_the_structures_mesh": [["N to 2 Al and 1 Zr (×2)", 0.0], ["N to 2 Al and 1 Zr; N to 1 Al and 1 Zr", 0.49], ["no bond to the slab", 0.61], ["N to 1 Al", 0.65]], "structure_Å": "N1 0.00 0.00 0.49; N2 -1.02 1.01 0.62; Zr(s) -0.69 0.68 -1.58; Al(s) 1.83 0.32 -0.15; Al(s) -0.29 -1.83 -0.15; Al(s) -1.03 2.96 0.16; Al(s) -2.98 0.98 0.16"}, "run_times": ["a search for a fragment's poses with the learned potential PET-MAD (86 atoms): 219 s on 16 vCPUs (AMD EPYC).", "relaxations with a learned potential, and not DFT (86 atoms): 8 s on one shared H100.", "rev-vdW-DF2 relaxation of a slab, 5 runs (84 to 86 atoms): 34 to 247 s each on 16 vCPUs (AMD EPYC, Intel Xeon).", "rev-vdW-DF2 single point on a slab, with a search for lower electronic states, 3 runs (84 to 86 atoms): 63 to 414 s each on 16 vCPUs (AMD EPYC, Intel Xeon).", "r²SCAN+rVV10 single point on a slab, with a search for lower electronic states, 2 runs (84 to 86 atoms): 99 to 112 s each on 16 vCPUs (AMD EPYC, Intel Xeon).", "optB88-vdW single point on a slab, with a search for lower electronic states, 2 runs (84 to 86 atoms): 56 to 69 s each on 16 vCPUs (AMD EPYC, Intel Xeon).", "RPBE single point on a slab, with a search for lower electronic states, 2 runs (84 to 86 atoms): 25 to 31 s each on 16 vCPUs (AMD EPYC).", "rev-vdW-DF2 force constants of an adsorbate by finite differences in the DFT code (86 atoms): 347 s on 16 vCPUs (Intel Xeon)."]}